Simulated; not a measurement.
{"formula": "Lu0.75Gd1.25O3", "space_group": "Ia-3", "property": "random alloy", "of": {"alloy": "(Lu1-xGdx)2O3", "x": 0.625}, "method": {"name": "r²SCAN on a special quasirandom cell of 40 atoms, at 0 K and without the entropy of mixing; the gap is HSE06's without spin–orbit coupling, from that cell's highest filled level to its lowest empty one", "program": "The DFT code, and icet 4.0 for the arrangement"}, "notes": ["The gap is that of one small arrangement, whose outermost levels may lie on a few atoms, so it can differ in a larger cell.", "r²SCAN can choose the wrong magnetic order for an end member, or give one to a crystal that really has none.", "The distances are means over each shared site's 6 nearest atoms.", "Lu is spread evenly over 2 kinds of site, though real atoms may prefer one.", "The formation energy is relative to ferromagnetic hcp Gd, hcp Lu (ferromagnetic in r²SCAN, unlike the real metal; the moments lower it by about 25 meV per atom) and O₂ molecules."], "structure": {"cell": {"a": 10.634}, "sites": [[{"Lu": 0.375, "Gd": 0.625}, "8a", 0, 0, 0], [{"Lu": 0.375, "Gd": 0.625}, "24d", 0.2816, 0, 0.25], ["O", "48e", 0.0992, 0.1417, 0.6296]], "relaxed_in": "r²SCAN", "starting_structure": "one between the relaxed Lu2O3 and Gd2O3, both begun in the structure of Lu2O3, which is a calculated one from the Materials Project"}, "values": {"band_gap_eV": 5.16, "mixing_energy_meV_per_atom": 9.2, "interaction_parameter_eV_per_shared_site": 0.098, "formation_energy_eV_per_atom": -3.764, "net_spin_moment_μB_per_atom": null, "mean_sizes_of_spin_moments_in_atomic_spheres_μB": {"Gd": 6.84}, "density_g_per_cm3": 8.3, "volume_Å3_per_atom": 15.03, "volume_above_vegards_law_percent": 0.0, "mean_nearest_neighbour_distances_Å": {"Lu–O": 2.25, "Gd–O": 2.32}}, "ground_state": {"method": "r²SCAN", "program": "dft", "energy_above_hull_meV_per_atom": 9}, "notes_on_the_results": {"notes": ["The cell's spins were started in the ferrimagnetic order that was found for Gd2O3. No other start was tried, so a lower state may exist, and a real alloy's spins may be disordered. The mixing energy is taken from each end member's own lowest state, which for Lu2O3 has no moments.", "The cell's net moment of 0.35 μB per atom doesn't count as a value, since it depends on how this one arrangement shares the atoms between the two directions of spin.", "The structure is the supercell's average, in Lu2O3's symmetry, and the atoms lie up to 0.11 Å from its sites. A learned potential took the relaxation's first steps, and DFT finished it.", "Another structure of this formula, one built by analogy with a form of Gd₅Y₃O₁₂, in space group I2_12_12_1, is level with the crystal, and has nearly the same volume."], "on_the_method": {"known_error": "In our tests on crystals other than halides to which it gave 4 to 6 eV, HSE06 missed 14 measured band gaps by 0.4 eV on average, nearly always too narrow, and 28 edges of absorption by as much, either way."}}, "run_times": {"this_property": ["The learned potential PET-MAD, first guess at the structure, which DFT may not use (40 atoms): 12 s on 4 vCPUs (Intel Xeon).", "r²SCAN single point, 2 runs (40 atoms, spin-polarised): 59 s (16 k-points, light settings) and 63 s (3×3×3 k-mesh) on 4 vCPUs (AMD EPYC).", "r²SCAN single point, 60 runs: from 15 s (40 atoms, 5×5×5 k-mesh) to 5.7 min (40 atoms, 4×4×4 k-mesh, spin-polarised) on 16 vCPUs, summing to 1.8 h.", "r²SCAN relaxation, 3 runs (40 atoms, 3×3×3 k-mesh): from 47 s (5 steps) to 7.2 min (spin-polarised, 5 steps) on 16 vCPUs (AMD EPYC), summing to 10 min.", "r²SCAN single point with band energies, 5 runs (40 atoms): from 21 s (3×3×3 k-mesh, bands at 25 k-points) to 23 min (4×4×4 k-mesh, bands at 80 k-points, spin-polarised) on 16 vCPUs, summing to 43 min.", "r²SCAN single point with band energies (40 atoms, 3×3×3 k-mesh, bands at 2 k-points): 42 s on 4 vCPUs (Intel Xeon).", "The learned potential PET-OMat, first guess at the structure, which DFT may not use (40 atoms): 8 s on 4 vCPUs (Intel Xeon).", "The learned potential PET-OMat, relaxations of the shaken end members, with the choice of their supercell (40 atoms): 16 s on 4 vCPUs (Intel Xeon).", "icet and the learned potential PET-OMat, search for a special quasirandom structure, and its relaxation to start DFT from (40 atoms): 31 s on 4 vCPUs (Intel Xeon).", "HSE06 single point (40 atoms, 2×2×2 k-mesh, spin-polarised): 6.2 min on 32 vCPUs (AMD EPYC).", "Together these used 47 vCPU-hours.", "Its runs, timed or not, include those on its pure end members."]}}